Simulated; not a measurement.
{"formula": "SnSe", "space_group": "Pnma", "property": "relaxed structure and ground state", "method": {"name": "BEEF-vdW", "program": "VASP 6.6.1", "in_general": "The crystal is relaxed with density functional theory in VASP, a plane-wave PAW code, using BEEF-vdW, a nonlocal van der Waals functional that was trained on molecules, solids and surfaces, with spin. DFT starts from a learned potential's guess (PET-MAD or PET-OMat) where that lies near the starting structure, and from the starting structure too where the guess goes far. A few collinear magnetic orders are tried wherever a moment survives, and the relaxation keeps the starting symmetry unless such an order lowers it. All this is at 0 K, for perfectly ordered crystals, without zero-point energy, spin–orbit coupling or a Hubbard U. VASP gives the energies, forces and stresses, and our own optimiser moves the atoms and the cell, with the stress corrected for the finite cutoff."}, "values": {"volume_Å3_per_atom": 30.04, "density_g_per_cm3": 5.46, "formation_energy_eV_per_atom": -0.469, "band_gap_eV": 0.87, "least_direct_gap_eV": 1.1, "magnetic_order": "none"}, "structure": {"cell": {"a": 12.069, "b": 4.229, "c": 4.708}, "sites": [["Sn", "4c", 0.1245, 0.25, 0.1293], ["Se", "4c", 0.3528, 0.25, 0.0249]], "relaxed_in": "BEEF-vdW", "starting_structure": "a calculated one from the Materials Project", "before_relaxation": {"space_group": "Pnma", "cell": {"a": 11.664, "b": 4.126, "c": 4.701}, "sites": [["Sn", "4c", 0.1188, 0.25, 0.1234], ["Se", "4c", 0.3514, 0.25, 0.0092]]}}, "notes_on_the_results": {"notes": ["Relaxed SnSe: space group Pnma, 8 atoms in the primitive cell, 30.04 Å³ per atom, 5.46 g/cm³", "Neighbours: Sn has 3 Se (1 at 2.80 and 2 at 2.83 Å) [SnSe₃ trigonal pyramid]. Se has 3 Sn (1 at 2.80 and 2 at 2.83 Å). The shortest Sn–Sn distance is 3.87 Å.", "The strongest bonds, judged by their lengths, form layers, and the shortest contact between those is Sn–Se at 3.66 Å.", "Formation energy: −0.469 eV per atom, from grey Sn (space group Fd-3m) and trigonal Se (space group P3_121).", "Magnetism: no moments survive from a start with parallel spins.", "Band gap (BEEF-vdW): 0.87 eV, indirect, from a point near k = (0.01, 0.01, 0.34) to a point near k = (0, 0.38, 0). The least direct gap is 1.10 eV, at a point near k = (0, 0, 0.36). Here k is in the reciprocal axes of the conventional cell."]}, "run_times": {"this_calculation": ["VASP, BEEF-vdW single point (8 atoms, 24 k-points, spin-polarised, light settings): 54 s on 16 vCPUs (AMD EPYC).", "The learned potential PET-OMat, finite-difference Hessian to precondition DFT's relaxation, 2 runs (8 atoms): 11 to 12 s each on 4 vCPUs (AMD EPYC).", "VASP, BEEF-vdW relaxation, 2 runs (8 atoms, 5 steps): 2.2 min (24 k-points) and 5.8 min (80 k-points) on 16 vCPUs (AMD EPYC).", "VASP, BEEF-vdW single point with band energies (8 atoms, 40 k-points, bands at 131 k-points): 2.5 min on 16 vCPUs (AMD EPYC).", "Together these used 3.1 vCPU-hours."]}}